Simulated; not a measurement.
{"title": "A matched pair for the selective deposition of Ru: Ru(EtCp)₂, with no inhibitor, on Ru(0001) and on Si₂N₂O", "precursor": "Ru(EtCp)₂ [bis(ethylcyclopentadienyl)ruthenium]", "co-reactant": "H₂ [hydrogen]", "series": ["Selective deposition: each precursor, with no inhibitor, on two surfaces. The first is bare Ru(0001), and the second is amorphous Si₂N₂O with 1.7 NH₂, 3.4 OH and 3.4 NH per nm²", "Selective deposition: Ru(EtCp)₂ [bis(ethylcyclopentadienyl)ruthenium], with no inhibitor, on two surfaces. The first is bare Ru(0001), and the second is each member in turn"], "method": "Plane-wave PAW DFT, on periodic slabs. Learned potentials quenched any glass and proposed the poses and paths, and r²SCAN+rVV10 refined the lowest, so it gives the structures, bond lengths and charges. The other functionals' energies are single points on those structures, with hybrids only where the slab has a gap. A lower pose or path may exist, and only a few sorts of first reaction were searched.", "known_errors": "Such calculations failed our test of whether they predict a measured selectivity. A kinetic rule, which we fixed beforehand, turned their energies into a call of growth on one surface, on the other, or with no selectivity. It was right for 22 of 50 published cases (44%), where always saying “no selectivity” is right for 25. Of the 25 selective cases it got 6 and had 3 backwards, and it called 9 of the other 25 selective. Where all the functionals agreed it was right for 19 of 38. On 24 further cases it got 11, as does that same guess. This tests the slabs, the energies and that rule together, and says nothing of any one energy's accuracy. The simpler comparisons of rates that are given here weren't tested themselves, and neither they nor the methods' agreement should be read as a forecast of whether or where a film grows. Each surface is one small, ideal patch, which is taken to stay as it is. A rate is that of the most reactive site that was found, however scarce, so a face with few such sites can seem as reactive as one with many. Steps, grain boundaries, dirt, later reactions, the precursor's decomposition in the gas and the growth of nuclei are left out, so a ratio of first steps' rates isn't a film's selectivity. This method's transition states missed our check against measurements: r²SCAN+rVV10 put 18 of 19, mostly of small molecules on silicon and metals, lower against the gas than experiments do, and was off by 0.38 eV on average (76% of their mean size, or 3.7 decades in a rate at 250 °C), and rev-vdW-DF2 by 0.30 eV (59%). A second check judged r²SCAN+rVV10's mean errors by pass marks that we fixed beforehand. Its measurements are mostly of small molecules, and its desorptions mostly of weakly bound ones, near 200 K. The 55 free-energy barriers to desorption from metals were 22% off, mostly too high, which passes, but is no better than guessing one value for all (rev-vdW-DF2 was 30% off, mostly too low, and misses). Without Au and Ag r²SCAN+rVV10's error is 32%, which would miss. The 31 on bare oxides and graphite were 18% off, which passes (rev-vdW-DF2 was 29% off, and misses). The 20 prefactors of desorption were 1.5 decades off, mostly too high, which only just passes, but is no better than guessing one value for all. The 16 free-energy barriers to a first reaction on metals were 26% off, mostly too low, which misses (rev-vdW-DF2 was 26% off, mostly too low, and misses). The 14 free-energy barriers to a layer's decomposition on metals were 51% off, mostly too high, which misses, and is no better than guessing one value for all (rev-vdW-DF2 was 50% off, and misses). The worst was four times too high, in a perfect layer that left its fragments no free site, and 3 more layers gave no value. The 10 chances that a precursor reacts at a collision were 4.2 decades off, too high in 8, which misses, and is no better than guessing one value for all (rev-vdW-DF2 was 4.0 decades off, too high in 8, and misses). About half of those references are our estimates from the dose that saturates a face, whereas the calculation is for its best site. The 12 chances that H₂ or CH₄ reacts at a collision with a metal were 1.6 decades off, too high in 12, which passes (rev-vdW-DF2 was 1.0 decades off, too high in 10, and passes). The 43 full layers' densities were 27% off, which misses. On metals the outcome was right for 42 of 43 molecules that react on heating, and 18 of 27 that leave whole, which misses. Another 5 of its slowest cases hadn't ended. No rate was checked for a precursor of Mo, Ru or Hf, on a native oxide, or for any precursor on a layer. The Si₂N₂O slab isn't in its lowest form. The values here count from the slab as it was prepared, unless they say otherwise.", "definitions": "Energies are electronic ones, in eV, with no zero-point term. A binding energy, a top and a reaction energy count from the surface and the molecule apart, and are negative where they lie lower. A reaction's top is its highest saddle, or what stands in for one, and its products may lie higher still. Its barrier is that top above the whole molecule's bound state, as it's given. No barrier was searched between that state and the gas or a path's start, so the desorption barrier is taken as the binding's size. A reaction's values are those of the site where its path was followed, and its product may lie lower at another. A table of the fastest reaction's rates takes each method's own fastest at each temperature. A star marks what is bound to the surface, and ·H a molecule or ligand that has taken up a hydrogen.", "rates": {"about": "Rates are by transition-state theory, from each named method's energies on r²SCAN+rVV10's structures, with a value for each temperature. The spread is the range of the methods' logarithms. rev-vdW-DF2 and optB88-vdW are close kin, so their agreement shows little. Gases are ideal, with their translation, rigid rotation, symmetry number and spin. Calculated vibrations are r²SCAN+rVV10's harmonic ones, of the whole molecule and of the surface's light atoms that it engages. A small imaginary one counts as real, and any under 50 cm⁻¹ is raised to that. Estimated vibrations come from a rule of ours, which turns a gas's rigid motions into soft vibrations and is fitted to calculated ones, so their prefactors are only typical ones. On 919 calculated states, most of them outside that fit, it misses the free energy's thermal part by 12% on average (about 13-fold in a rate at 280 °C), and by far more with bulky ligands, so it's shifted to match a like calculated state where there is one. Every site is taken to cover 0.2 nm², to match the calculated one, to ignore its neighbours and to trap each molecule that strikes it while it's empty. Desorption follows from that by detailed balance. “At once” marks a constant over kT/h, about 10¹³ s⁻¹, where this theory fails and no spread is given. A reaction's rate is how fast an unreacted site is converted for good, if that were its only reaction. A product can fall back until its by-product leaves, or until a further step uses it up, which is assumed to take a second. Only the time that a site spends unreacted is counted, so a rate can exceed that step's. An H atom that splits off an arriving molecule on a metal is assumed not to return. The rate includes the wait for a molecule, so it can't exceed the collisions, and methods that all reach that limit may still differ on the barrier. Tunnelling, other conformers and a weakly bound molecule's free gliding are left out, so the spread isn't the whole error. These are single steps on an ideal face, and not rates of growth.", "celsius": [150, 250, 350], "pressures_Pa": {"precursor": 10, "co-reactant": 100}}, "surfaces": {"Ru(0001)": {"is": "bare Ru(0001)", "work_function_eV": {"r²SCAN+rVV10": 5.15}}, "Si₂N₂O": {"is": "amorphous Si₂N₂O with 1.7 NH₂, 3.4 OH and 3.4 NH per nm²", "note": "This is one patch of 1.2 nm² of one glass, whose sites differ from each other and from other patches'. Its top has tetrahedra that share an edge, which may be unusually reactive.", "slab's_band_edges_from_the_vacuum_eV": {"r²SCAN+rVV10": {"highest_filled": -5.58, "lowest_empty": -1.13}, "HSE06-D3(BJ)": {"highest_filled": -6.24, "lowest_empty": -1.03}}}}, "precursor_on_the_clean_surfaces": {"Ru(0001)": {"cell": "1.01 nm², 64 atoms before the gas, 3×3 k-points and 510 eV", "doubts": ["Some of these results are doubtful; see the notes after them."], "whole_molecule": {"held_by": "3 bonds between its Ru and the face's Ru and 5 bonds between its C and the face's Ru", "shortest_distances_Å": {"its Ru to the face's Ru": 2.56, "its C to the face's Ru": 2.14}, "its_most_stretched_bond": "Ru–C, by 114%", "bader_charge_of_the_bound_molecule_e": -0.38, "binding_energy_eV": {"r²SCAN+rVV10": -3.15, "rev-vdW-DF2": -2.7, "optB88-vdW": -2.62, "spread": "0.53 eV (17%)"}, "vibrations": "calculated", "desorption": {"log10_prefactor_per_second_at_250_C": 18.1, "log10_rate_constant_per_second": {"r²SCAN+rVV10": [-20.3, -13.0, -8.0], "rev-vdW-DF2": [-15.0, -8.6, -4.3], "optB88-vdW": [-14.0, -7.9, -3.7], "spread": [6.3, 5.1, 4.3]}}}, "fastest_reaction_by_r²SCAN+rVV10_at_250_C": {"equation": "Ru(EtCp)₂ → C₁₄H₁₇Ru* + H*, by C–H scission", "doubts": ["Its top is the highest structure on the lowest way through all that DFT's search calculated, and may be no true saddle.", "Some of these results are doubtful; see the notes after them."], "sort": "scission of one of its C–H bonds", "lengths_at_its_top_Å": {"C–H, parting": 1.44}, "bader_charge_of_the_gas's_atoms_at_its_end_e": -0.59, "barrier_eV": {"r²SCAN+rVV10": 0.21, "rev-vdW-DF2": 0.18, "optB88-vdW": 0.22, "spread": "0.04 eV (19%)"}, "reaction_energy_eV": {"r²SCAN+rVV10": -3.94, "rev-vdW-DF2": -3.44, "optB88-vdW": -3.31, "spread": "0.63 eV (16%)"}, "vibrations": "calculated", "log10_prefactor_per_second_at_250_C": 13.0, "notes_on_the_results": {"doubts": ["An approximate top stands in for its transition state, so its rate is rough.", "On its path the molecule comes near its periodic image, so the values include that contact."]}}, "other_reactions": [{"equation": "Ru(EtCp)₂ → Ru(EtCp)* + EtCp*", "no_result": "DFT followed it, but its top, its product or its rate was unsound, so its values are left out. As calculated it wasn't clearly faster than those that are given, though it might be."}], "notes_on_the_results": {"doubts": ["The bound molecule comes within 2.3 Å of its periodic image, so its energy includes that contact.", "The bound molecule has a bond far longer than in the gas (Ru–C, by 114%), so it's only loosely called whole. Its binding, and the barriers that count from it, are those of a molecule that has already opened or partly come apart."]}}, "Si₂N₂O": {"cell": "1.18 nm², 115 atoms before the gas, 1×1 k-points and 540 eV", "whole_molecule": {"held_by": "no bond or hydrogen bond, going by distances", "shortest_distances_Å": {"its Ru to the face's H": 2.87}, "bader_charge_of_the_bound_molecule_e": 0.04, "binding_energy_eV": {"r²SCAN+rVV10": -0.97, "rev-vdW-DF2": -0.84, "optB88-vdW": -1.14, "HSE06-D3(BJ)": -1.05, "ωB97M-V": -1.05, "spread": "0.30 eV (31%)"}, "vibrations": "calculated", "desorption": {"log10_prefactor_per_second_at_250_C": 17.4, "log10_rate_constant_per_second": {"r²SCAN+rVV10": [7.3, 9.3, 10.6], "rev-vdW-DF2": [8.9, 10.5, 11.6], "optB88-vdW": [5.3, 7.6, 9.2], "HSE06-D3(BJ)": [6.3, 8.5, 9.9], "ωB97M-V": [6.3, 8.4, 9.9], "spread": [3.6, 2.9, 2.4]}}}, "fastest_reaction_by_r²SCAN+rVV10_at_250_C": {"equation": "N–H* + Ru(EtCp)₂ → N–Ru(EtCp)* + EtCpH", "doubts": ["Its rate, and any one energy for its whole equation, let the by-product leave as the product takes its settled form, which has more bonds to the face. No barrier to that was searched for, so the rate is an upper limit."], "sort": "exchange of its EtCp with the face's N–H", "lengths_at_its_top_Å": {"N–H, parting": 1.38, "H–C, forming": 1.33, "Ru–N, forming": 2.16}, "barrier_eV": {"r²SCAN+rVV10": 2.23, "rev-vdW-DF2": 2.16, "optB88-vdW": 2.11, "HSE06-D3(BJ)": 2.45, "ωB97M-V": 2.65, "spread": "0.54 eV (24%)"}, "reaction_energy_with_the_by_product_in_the_gas_eV": {"r²SCAN+rVV10": 2.08, "rev-vdW-DF2": 2.07, "optB88-vdW": 1.84, "HSE06-D3(BJ)": 2.08, "ωB97M-V": 2.13, "spread": "0.29 eV (14%)"}, "vibrations": "calculated and estimated", "log10_prefactor_per_second_at_250_C": 12.0}, "other_reactions": [{"equation": "O–H* + Ru(EtCp)₂ → O–Ru(EtCp)* + EtCpH", "doubts": ["Some of these results are doubtful; see the notes after them."], "r²SCAN+rVV10": {"reaction_energy_with_the_by_product_in_the_gas_eV": 2.13, "the_same_with_the_product_settled_to_a_lower_form_which_the_rates_do_not_use_eV": 2.03}, "notes_on_the_results": {"doubts": ["Its rate has the by-product leave before the product takes its settled form. If the two go together, the reaction may last more readily than its rate says, by up to 1.0 decades in r²SCAN+rVV10 at 250 °C."]}}]}}, "co_reactant_on_the_clean_surface": {"Ru(0001)": {"cell": "1.01 nm², 64 atoms before the gas, 3×3 k-points and 510 eV", "doubts": ["Some of these results are doubtful; see the notes after them."], "whole_molecule": {"held_by": "2 bonds between its H and the face's Ru", "shortest_distances_Å": {"its H to the face's Ru": 1.7}, "its_most_stretched_bond": "H–H, by 28%", "bader_charge_of_the_bound_molecule_e": -0.07, "binding_energy_eV": {"r²SCAN+rVV10": -0.68, "rev-vdW-DF2": -0.51, "optB88-vdW": -0.43, "spread": "0.25 eV (37%)"}, "vibrations": "calculated", "desorption": {"log10_prefactor_per_second_at_250_C": 14.7, "log10_rate_constant_per_second": {"r²SCAN+rVV10": [7.1, 8.5, 9.5], "rev-vdW-DF2": [9.1, 10.2, 10.9], "optB88-vdW": [10.1, 11.0, 11.6], "spread": [3.0, 2.5, 2.1]}}}, "fastest_reaction_by_r²SCAN+rVV10_at_250_C": {"equation": "H₂ → H* + H*", "doubts": ["Some of these results are doubtful; see the notes after them."], "sort": "scission of its H–H bond", "lengths_at_its_top_Å": {"H–H, parting": 1.17}, "bader_charge_of_the_gas's_atoms_at_its_end_e": -0.56, "barrier_eV": {"r²SCAN+rVV10": 0.02, "rev-vdW-DF2": 0.03, "optB88-vdW": 0.04, "spread": "0.02 eV"}, "top_eV": {"r²SCAN+rVV10": -0.66, "rev-vdW-DF2": -0.48, "optB88-vdW": -0.38, "spread": "0.28 eV (42%)"}, "reaction_energy_eV": {"r²SCAN+rVV10": -1.38, "rev-vdW-DF2": -1.17, "optB88-vdW": -1.04, "spread": "0.34 eV (25%)"}, "vibrations": "calculated", "notes_on_the_results": {"doubts": ["By r²SCAN+rVV10 at 250 °C its H could return within a second, so its rate holds only if that H is carried off."]}}, "log10_rate_of_the_fastest_reaction_per_site_per_second": {"r²SCAN+rVV10": [6.3, 6.2, 6.2], "rev-vdW-DF2": [6.3, 6.2, 6.2], "optB88-vdW": [6.3, 6.2, 6.2], "spread": [0.0, 0.0, 0.0]}, "notes_on_the_results": {"doubts": ["The bound molecule has a bond far longer than in the gas (H–H, by 28%), so it's only loosely called whole."]}}}, "comparison": {"about": "These are calculated steps on ideal slabs, and no forecast of whether or where a film grows, even where the methods agree. A rule that we built on such steps called 22 of 50 published cases of selective deposition rightly (44%), where always saying “no selectivity” gets 25. What follows comes from the same states as the rates above. The precursor's uptake is how often an empty site gains it for at least a second. Where the bound molecule stays that long, every collision is assumed to count, less any that a calculated saddle before that state turns back. Otherwise it's the collisions times the chance of its likeliest reaction that leaves its central atom there. It has a range where a product can fall back or carry that atom off, or where the whole molecule, if it ignored its neighbours, would fill most sites but leaves within a second, as the further step that uses that state up takes a second or no time. Where r²SCAN+rVV10 has a by-product leave within that second, its calculated exit is the further step, and gives no range.", "log10_of_the_precursor's_uptake_on_Ru(0001)_over_that_on_Si₂N₂O": {"r²SCAN+rVV10": [23.9, 19.2, 16.1], "rev-vdW-DF2": [23.8, 19.1, 16.1], "optB88-vdW": [20.8, 16.7, 14.0], "spread": [3.1, 2.5, 2.1]}, "at_250_C": "By r²SCAN+rVV10, on Ru(0001) the precursor binds by 3.2 eV and stays, and is assumed to be taken up at every collision, which is an upper limit, as any barrier on its way in is left out. On Ru(0001) its bound state already has a bond far longer than in the gas, and so is partly reacted. On Si₂N₂O the precursor is taken up by reacting (N–H* + Ru(EtCp)₂ → N–Ru(EtCp)* + EtCpH), at under 10^-10 s⁻¹. On Si₂N₂O part of that reaction's way has no calculated top, so the rate may be too high. Its calculated uptake is at least tenfold faster on Ru(0001) by all 3 methods."}}